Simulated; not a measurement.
{"formula": "Ca2Pd2P", "space_group": "C2/c", "property": "Bader charges", "method": {"name": "r²SCAN, with Bader's analysis of the density", "program": "our DFT code", "known_error": "In our tests on over 100 crystals, our DFT code's and VASP's mean charges of an element differed by 0.01 e in the median, and by about 0.3 e at most, in perchlorates, where our DFT code's match a calculation with all the electrons."}, "notes": ["A Bader charge is not an oxidation state: in a salt it's usually smaller, and in an alloy it also counts how the atoms share the space.", "Our own script averages the atoms' charges, and gives any maximum of the density on a bond between two like atoms of a non-metal or metalloid to those atoms.", "Electrons between the atoms, as in an electride, count as an atom's unless the density has a maximum there."], "structure": {"cell": {"a": 9.65, "b": 5.618, "c": 7.546, "beta": 104.36}, "sites": [["Ca", "8f", 0.1507, 0.1216, 0.1526], ["Pd", "8f", 0.1231, 0.3874, 0.486], ["P", "4e", 0, 0.6754, 0.25]], "relaxed_in": "r²SCAN", "starting_structure": "a calculated one from the Alexandria database"}, "values": {"mean_charges_e": {"Ca": 1.37, "Pd": -0.87, "P": -1.0}, "mean_basin_volumes_Å3": {"Ca": 13.6, "Pd": 23.7, "P": 24.4}}, "ground_state": {"method": "r²SCAN", "program": "our DFT code", "energy_above_hull_meV_per_atom": 105, "magnetic_order": "none"}, "run_times": {"this_property": ["Our DFT code, r²SCAN single point with Bader charges (10 atoms, 450 k-points): 6 s on 16 vCPUs (AMD EPYC)."]}}